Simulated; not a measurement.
{"formula": "SrF3", "space_group": "Cmcm", "property": "relaxed structure and formation energy", "method": {"name": "r²SCAN", "program": "dft", "known_error": "On oxides and halides in our tests, it missed measured formation enthalpies by 0.07 eV per atom and volumes by 1% on average. Its competing phases and elements may have used any of our builds. Put on one zero, their energies agreed within 0.13 meV per atom in nine of ten, but about one magnetic run in fifty ended in another state."}, "notes": ["A learned potential took the relaxation's first steps, and DFT finished it. No distortion of lower symmetry was looked for, except any that an order of spins or orbitals brings, so the crystal may be unstable against one.", "The hull is built from a list of measured and predicted phases of these elements, in the same method. Most of those were relaxed by a learned potential and then loosely by DFT, which in a few left the potential's cell as it was.", "A label such as F1 counts that element's sites, in the structure's order.", "The formation energy is relative to fcc Sr (ferromagnetic in r²SCAN, unlike the real metal; the moments lower that metal by about 8 meV per Sr atom) and F₂ molecules.", "Where the moments lie on non-metals, the gap in r²SCAN can be far narrower than a hybrid functional's.", "r²SCAN can choose the wrong magnetic order, or give one to a crystal that really has none."], "caution": "Some of these results are doubtful; see the notes after them.", "structure": {"cell": {"a": 4.284, "b": 6.989, "c": 7.662}, "sites": [["Sr", "4c", 0, 0.2305, 0.25], ["F", "4c", 0, 0.5733, 0.25], ["F", "8f", 0, 0.122, 0.5675]], "relaxed_in": "r²SCAN", "before_relaxation": {"source": "a guess, made by putting other elements into another crystal's structure, and relaxing or resizing it with learned potentials", "space_group": "Pnma", "cell": {"a": 7.131, "b": 7.691, "c": 4.321}, "sites": [["Sr", "4c", 0.1169, 0.25, 0.054], ["F", "4c", 0.4562, 0.25, 0.9422], ["F", "8d", 0.1877, 0.5599, 0.9134]]}}, "values": {"formation_energy_eV_per_atom": -3.134, "energy_above_hull_meV_per_atom": 58, "cohesive_energy_eV_per_atom": 4.24, "band_gap_eV": 1.65, "gap_is_direct": false, "least_direct_gap_eV": 1.67, "density_g_per_cm3": 4.19, "volume_Å3_per_atom": 14.34, "magnetic_order": "ferromagnetic", "kind_of_order_is_decided_in_this_method": false, "net_moment_μB_per_formula_unit": 1.0, "dimensions_of_bonding": 3, "is_polar": false, "nearest_neighbours_Å": {"F–F": 1.99, "Sr–F": 2.4}, "neighbours": {"Sr": "11 F at 2.40 to 2.83 Å", "F1": "3 Sr (1 at 2.40 and 2 at 2.41 Å)", "F2": "1 F at 1.99 Å and 4 Sr (1 at 2.55, 2 at 2.76 and 1 at 2.83 Å)"}, "lowest_mixture_of_other_formulas": [{"formula": "SrF2", "space_group": "Fm-3m", "share_of_atoms": 0.75, "formation_energy_eV_per_atom": -4.24, "structure_is_from": "the Materials Project"}, {"formula": "F2", "space_group": "C2/c", "share_of_atoms": 0.25, "formation_energy_eV_per_atom": -0.048, "structure_is_from": "the Materials Project"}], "energy_above_that_mixture_meV_per_atom": 58}, "notes_on_the_results": {"notes": ["The crystal's relaxation began in space group Pnma with 16 atoms in the primitive cell, and ended within 0.03 Å of the higher symmetry of space group Cmcm.", "Through its 11 F, Sr shares faces with 6 Sr, and edges with 6 Sr.", "Another structure of this formula, one from the Materials Project in space group P2_1/m, lies 10 meV per atom below the crystal. That structure has a formation energy of −3.144 eV per atom and 13.9 Å³ per atom, and is listed with 8 atoms in its primitive cell. On its own mesh of k-points, that structure's gap is 2.0 eV in r²SCAN (a full calculation may find another magnetic order, and a gap that differs by about 1 eV). The Materials Project or the COD lists a sample in that space group.", "The magnetic order is undecided, since the lowest states are too close to rank with confidence.", "The band gap is indirect, from a point near k = (0.23, 0.75, 0) to a point near k = (0.03, 0.61, 0). Both edges of the gap belong to the minority spin. The least direct gap within one spin lies at a point near k = (0.03, 0.72, 0). Here k is in the reciprocal axes of the conventional cell."]}, "run_times": {"relaxation_and_ground_state": ["The learned potential PET-MAD, first guess at the structure, which DFT may not use (16 atoms): 13 s on 4 vCPUs (AMD EPYC).", "r²SCAN single point, 12 runs (16 atoms): from 10 s (90 k-points, light settings) to 25 s (90 k-points, spin-polarised, light settings) on 4 vCPUs (AMD EPYC), summing to 3.5 min.", "r²SCAN single point, 41 runs (spin-polarised): from 6 s (32 atoms, 3×3×3 k-mesh) to 49 s (16 atoms, 90 k-points, light settings) on 16 vCPUs, summing to 11 min.", "r²SCAN relaxation, 12 runs (spin-polarised): from 17 s (32 atoms, 40 k-points, 2 steps) to 44 s (32 atoms, 90 k-points, 2 steps) on 16 vCPUs (AMD EPYC), summing to 5.9 min.", "r²SCAN single point, 6 runs (spin-polarised, light settings): from 38 s to 79 s (both of those: 16 atoms, 90 k-points) on 4 vCPUs, summing to 5.7 min.", "r²SCAN single point, 6 runs (16 atoms, 90 k-points, spin-polarised, light settings): 16 s to 2.3 min each on 16 vCPUs, summing to 6.3 min.", "r²SCAN relaxation (32 atoms, 3×3×3 k-mesh, spin-polarised, 2 steps): 67 s on 4 vCPUs (Intel Xeon).", "r²SCAN relaxation (32 atoms, 90 k-points, spin-polarised, 2 steps): 58 s on 16 vCPUs (Intel Xeon).", "r²SCAN single point, 8 runs (spin-polarised): from 14 s (32 atoms, 16 k-points, light settings) to 40 s (8 atoms, 360 k-points) on 4 vCPUs (Intel Xeon), summing to 3.4 min.", "r²SCAN single point with band energies, 3 runs (8 atoms, 360 k-points, spin-polarised): from 19 s (bands at 22 k-points) to 75 s (bands at 174 k-points) on 4 vCPUs (Intel Xeon), summing to 2.0 min.", "Together these used 7.6 vCPU-hours."]}}